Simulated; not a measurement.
{"step": "Rh(CH2CHCH2)(CO)2* → Rh(CH2CHCH)(CO)2* + H*", "face": "RhAl(110)", "about": "Part of a network of reactions for the thermal atomic layer deposition of RhAl on itself. The slab was cut from the crystal at rev-vdW-DF2's lattice (a = 2.990 Å), and is 6.4 Å thick, with its lowest 50% of atoms held and Al and Rh outermost. In rev-vdW-DF2 it had the lowest surface energy of 8 endings of 5 low-index faces that aren't polar, each in its smallest cell, at chemical potentials midway between those of the film's equilibria with its two neighbouring solids. In rev-vdW-DF2's tests of this slab with Cl, CO and an adatom, a finer k-mesh than the energies' moved an energy of adsorption by up to 0.04 eV (2.3%), a wider cell (where the site was the same) by 0.009 eV (0.5%), and more held layers by 0.06 eV (3.7%), where the percentages are of those energies' mean size.", "method": "Plane-wave PAW DFT in our DFT code. rev-vdW-DF2 made the structures and vibrations, from starts that learned potentials proposed, and r²SCAN+rVV10, optB88-vdW and RPBE are single points on those structures. optB88-vdW is close kin to rev-vdW-DF2, so their agreement shows little, and RPBE has no dispersion, so it binds large fragments too weakly. A star marks what is adsorbed. Each fragment is alone in its cell on a clean face, where a film that grows is crowded and rough. Energies are electronic, with no zero-point energy unless they say so. The slab is Al32Rh32, with its lowest 32 atoms held, in a cell of 1.01 nm² by 25 Å, with a dipole correction. Its k-mesh is 2×2 shifted for structures and 3×3 for energies, which are extrapolated from a Gaussian smearing of 0.2 eV. Each energy had a search for lower electronic states. rev-vdW-DF2's also tested for a magnet, and the other methods have spin only where it found one. Wavenumbers are with the slab held still, so by the reduced mass the stretch of a bond to one of its atoms is too low, by up to about half where that atom is much the lighter. Reactants and products are each at their lowest found, and apart, from runs that aren't among those timed here. For a metal complex that any cycle doses, a whole silane, H2, O2, O3 and N2O, that is only among the forms in which it lands from the gas. Free molecules and solids were relaxed in rev-vdW-DF2 too, in cells and meshes of their own, and each method has one cutoff for them and the slab. Atoms count as bonded within 1.22 times the sum of their covalent radii plus 0.1 Å, and hollows of different stacking aren't told apart.", "search": "The learned potential PET-MAD began 18 scans and 40 guesses with the bonds half made, and refined the lowest, which it also tried at 24 other places. Another learned potential climbed from 32 copies of the lowest tops. DFT tried 4 of the lowest paths, and a lower one may exist. Moves between sites and conformers are taken to be faster than the step. One calculator jumped between all these structures, which is the likely cause of any warning on its trajectory's energy.", "known_errors": ["Against 15 barriers of small molecules on Ru, Rh, Ir and NiAl, derived from measurements (three are those of functionals that match molecular beams, one of them RPBE), the mean absolute error was 0.41 eV (46% of the mean size) in rev-vdW-DF2, 0.50 (55%) in r²SCAN+rVV10, 0.35 (39%) in optB88-vdW and 0.16 (18%) in RPBE. On average rev-vdW-DF2 put the 7 from the gas 0.56 eV (77%) too low, the 5 splittings on the surface 0.29 eV (31%) too low and the 3 recombinations 0.28 eV (22%) too high. In rev-vdW-DF2, 29 differences between them of over 0.2 eV (0.87 on average) were 58% off, and 86% had the right sign. So rev-vdW-DF2 missed our pass mark (0.2 eV and 25%, with differences under 50% off and 85% right in sign). RPBE met it. Trends between faces are barely tested. No measured case had a halogen, a precursor or a large ligand, or was on Mo or a silicide.", "In all 26 whole reactions that were checked against tabulated enthalpies (of metal halides, carbonyls and RuO₄), all four methods put the way from the gaseous precursor to the film too far uphill, by a mean 1.6 to 1.9 eV a molecule (47% to 57% of the mean size). Their spread doesn't show this error, and how it's shared among the steps is unknown.", "A random 162 steps were searched again on PET-MAD alone, about three times as hard and from another seed. In rev-vdW-DF2 its top was over 0.1 eV lower (about 14% of a typical barrier) in 24, and that much higher in 11. Only 10 of the lower ones were converged saddles that lead to the products, and those were at most 0.5 eV lower.", "As a test of the program alone, VASP made r²SCAN+rVV10 single points on the same structures for 1099 steps of smaller fragments without spin. Its barriers differed from our DFT code's by a mean 0.004 eV (0.6% of their mean size), and by at most 0.03."], "outcome": "The top is a saddle that was converged on DFT's forces, with a negative curvature along its mode. DFT relaxations from its two sides gave the structures before and after it. Those could stop at 0.05 eV/Å, so either may be a shelf and no true minimum.", "top_above_the_reactants_eV": {"rev-vdW-DF2": 1.09, "r²SCAN+rVV10": 1.1, "optB88-vdW": 1.19, "RPBE": 1.35, "range": "0.26 eV, 22% of their mean size (0.10 eV without RPBE)"}, "top_above_the_free_molecule_eV": {"rev-vdW-DF2": -1.87, "r²SCAN+rVV10": -2.23, "optB88-vdW": -1.7, "RPBE": -0.12, "range": "2.11 eV, 143% of their mean size (0.53 eV without RPBE)", "signs": "agree"}, "reaction_energy_eV": {"rev-vdW-DF2": 0.04, "r²SCAN+rVV10": 0.05, "optB88-vdW": 0.15, "RPBE": 0.26, "range": "0.22 eV, 176% of their mean size (0.11 eV without RPBE)", "signs": "agree"}, "rates": {"about": "By transition-state theory, at kT/h over the highest in free energy of the top and the two sides, with no tunnelling, diffusion or count of equivalent paths. Where two fragments meet, a constant is per site, and is to be multiplied by both coverages. The adsorbate's atoms vibrate harmonically on a rigid slab, with imaginary modes and those under 50 cm⁻¹ raised to that, which understates the entropy of what is loosely bound.", "°C": [200, 300, 400], "forward": {"rev-vdW-DF2_zero_point_change_to_the_top_eV": -0.2, "rev-vdW-DF2_prefactor_over_the_top_at_300_°C_per_s": "5.9e+12", "log10_rate_constant_per_s": {"rev-vdW-DF2": [3.2, 4.9, 6.2], "r²SCAN+rVV10": [3.1, 4.8, 6.1], "optB88-vdW": [2.1, 4.1, 5.4], "RPBE": [0.4, 2.7, 4.2], "range": [2.8, 2.2, 2.0], "range_without_RPBE": [1.1, 0.8, 0.8]}}, "backward": {"rev-vdW-DF2_zero_point_change_to_the_top_eV": -0.03, "rev-vdW-DF2_prefactor_over_the_top_at_300_°C_per_s": "7.9e+12", "log10_rate_constant_per_s": {"rev-vdW-DF2": [2.0, 4.0, 5.4], "r²SCAN+rVV10": [2.0, 3.9, 5.3], "optB88-vdW": [2.1, 4.0, 5.4], "RPBE": [1.6, 3.7, 5.1], "range": [0.5, 0.3, 0.3], "range_without_RPBE": [0.1, 0.1, 0.1]}}, "from_the_gas": {"about": "Of an ideal gas that is trapped at every collision, and then either leaves or takes this step, on 15 sites a nm².", "collisions_per_site_and_s_at_10_Pa": [5700.0, 5200.0, 4800.0], "log10_chance_per_collision": {"rev-vdW-DF2": [0.0, 0.0, 0.0], "r²SCAN+rVV10": [0.0, 0.0, 0.0], "optB88-vdW": [0.0, 0.0, 0.0], "RPBE": [-3.3, -3.6, -3.8], "range": [3.3, 3.6, 3.8], "range_without_RPBE": [0.0, 0.0, 0.0]}}}, "in_rev-vdW-DF2": {"apart": {"Rh(CH2CHCH2)(CO)2*": "Rh to 1 Al and 2 Rh; C to 1 Rh (×2)", "Rh(CH2CHCH)(CO)2*": "Rh to 2 Al and 2 Rh; C to 1 Rh (×4)", "H*": "H to 1 Al and 2 Rh"}, "along_the_path": {"before": {"eV_against_the_top_on_the_structures_mesh": -1.03, "parting_C7–H8_Å": 1.09, "bonded": "Rh to 1 Al and 2 Rh; C to 1 Rh (×2)"}, "top": {"eV_against_the_top_on_the_structures_mesh": 0.0, "parting_C7–H8_Å": 1.64, "bonded": "Rh to 1 Al and 2 Rh; C to 1 Rh (×3); H to 1 Rh"}, "after": {"eV_against_the_top_on_the_structures_mesh": -0.19, "parting_C7–H8_Å": 2.38, "bonded": "Rh to 1 Al and 2 Rh; C to 1 Rh (×3); H to 1 Rh"}}, "at_the_top": {"bonds_to_the_slab_Å": {"Rh1–Al(s)": [2.35], "Rh1–Rh(s)": [2.78, 2.85], "C7–Rh(s)": [2.15], "H8–Rh(s)": [1.62], "C10–Rh(s)": [1.98], "C12–Rh(s)": [2.02]}, "own_bonds_Å": {"Rh1–C2": 2.19, "Rh1–C5": 2.17, "C2–C5": 1.42, "Rh1–C7": 2.42, "C5–C7": 1.42, "Rh1–C10": 2.07, "C10–O11": 1.18, "Rh1–C12": 2.06, "C12–O13": 1.18}, "bader_charge_e": -0.94, "bader_charges_e": {"Rh1": -0.06, "C2": -0.13, "C5": -0.06, "C7": -0.25, "C10": 0.8, "O11": -1.1, "C12": 0.81, "O13": -1.09}, "work_function_eV": {"clean": 5.05, "with_it": 4.75}, "d_band_centre_of_the_bonded_atoms_when_clean_eV": -1.61, "largest_move_of_a_slab_atom_Å": 0.25, "wavenumbers_cm-1": "757i 47 61 74 93 116 166 169 200 207 228 326 347 354 359 364 379 400 411 438 478 554 703 837 896 942 963 1079 1217 1243 1373 1450 1811 1832 1847 2889 2997 3021 3092", "structure_Å": "Rh1 0.00 0.00 1.94; C2 0.81 -1.76 2.95; H3 0.97 -2.51 2.16; H4 0.28 -2.13 3.83; C5 1.71 -0.68 3.09; H6 1.77 -0.18 4.06; C7 2.41 -0.05 2.02; H8 3.58 -1.08 1.53; H9 2.92 0.86 2.38; C10 -0.21 2.06 1.95; O11 -0.24 2.71 2.93; C12 -2.01 -0.48 2.05; O13 -2.67 -0.57 3.02; Al(s) 0.58 -0.66 -0.24; Rh(s) -2.05 -0.54 0.04; Rh(s) -0.34 1.94 -0.03; Rh(s) 3.11 -0.58 0.06"}}, "run_times": ["a search for a fragment's poses with the learned potential PET-MAD (77 atoms): 790 s on 16 vCPUs (AMD EPYC).", "a search for a step's saddles with the learned potential PET-MAD (77 atoms): 624 s on 16 vCPUs (AMD EPYC).", "rev-vdW-DF2 search for a saddle and its ends in our DFT code, with the learned potential PET-MAD choosing the steps, 2 runs (77 atoms): 331 to 2,096 s each on 16 vCPUs (AMD EPYC, Intel Xeon).", "rev-vdW-DF2 relaxation of a slab in our DFT code (64 atoms): 21 s on 16 vCPUs (AMD EPYC).", "rev-vdW-DF2 single point on a slab in our DFT code, with a search for lower electronic states, 3 runs (64 to 77 atoms): 12 to 207 s each on 16 vCPUs (AMD EPYC).", "r²SCAN+rVV10 single point on a slab in our DFT code, with a search for lower electronic states, 2 runs (64 to 77 atoms): 72 to 155 s each on 16 vCPUs (AMD EPYC, Intel Xeon).", "optB88-vdW single point on a slab in our DFT code, with a search for lower electronic states, 2 runs (64 to 77 atoms): 21 to 100 s each on 16 vCPUs (AMD EPYC, Intel Xeon).", "RPBE single point on a slab in our DFT code, with a search for lower electronic states, 2 runs (64 to 77 atoms): 18 to 86 s each on 16 vCPUs (AMD EPYC).", "searches for saddles and their ends with a learned potential, and not DFT (77 atoms): 20 s on one shared H100.", "rev-vdW-DF2 force constants of an adsorbate by finite differences in our DFT code, 3 runs (77 atoms): 239 to 1,574 s each on 16 vCPUs (AMD EPYC, Intel Xeon)."]}